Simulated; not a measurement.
{"formula": "Mg(H2PO2)2·6H2O", "space_group": "P4_2/nmc", "property": "spin–orbit splittings at the band edges", "method": {"name": "r²SCAN with spin–orbit coupling", "program": "dft", "known_error": "In our tests on 11 semiconductors with no atom heavier than tellurium, r²SCAN's split-off energies were typically 5% under the measured ones (in Carrier and Wei, arXiv:cond-mat/0403409), while its gaps are usually too narrow, and its spin splittings have had only one test against measurement (Sakano et al., arXiv:1205.3005)."}, "notes": ["The bands, and so the gap, were made self-consistent with spin–orbit coupling, with no atom moved.", "The crystal has an inversion, which with time reversal keeps every level twofold, so no band's spins are split.", "The remaining notes are on the crystal's structure and ground state.", "In a crystal of molecules, the gap in r²SCAN+rVV10 was typically 35 to 45% narrower than by G₀W₀ in our tests."], "structure": {"origin_choice": 2, "cell": {"a": 7.128, "c": 10.392}, "sites": [["Mg", "2a", 0.75, 0.25, 0.75], ["H", "8g", 0.25, 0.0942, 0.5767], ["H", "8g", 0.25, 0.6373, 0], ["H", "16h", 0.064, 0.0439, 0.8069], ["P", "4d", 0.25, 0.25, 0.4938], ["O", "4c", 0.75, 0.25, 0.5542], ["O", "8f", 0.0456, 0.9544, 0.25], ["O", "8g", 0.25, 0.0695, 0.9155]], "relaxed_in": "r²SCAN+rVV10", "starting_structure": "a measured one from the Crystallography Open Database"}, "values": {"r²SCAN_gap_without_the_coupling_eV": 6.18, "r²SCAN_gap_with_the_coupling_eV": 6.18, "valence_top_at": "M", "conduction_bottom_at": "Γ", "valence_spin_splitting_meV": 0, "valence_spin_splitting_coefficient_α_eV_Å": 0, "conduction_spin_splitting_meV": 0, "conduction_spin_splitting_coefficient_α_eV_Å": 0}, "ground_state": {"method": "r²SCAN+rVV10", "program": "dft", "energy_above_hull_meV_per_atom": 34, "magnetic_order": "none"}, "notes_on_the_results": {"notes": ["Without the coupling, neither edge is a threefold level that lies clear of the other bands, so no split-off energy is given."]}, "run_times": {"this_property": ["r²SCAN single point (58 atoms, 36 k-points): 17 s on 4 vCPUs (AMD EPYC).", "r²SCAN single point (58 atoms, 72 k-points): 9 s on 16 vCPUs (AMD EPYC).", "r²SCAN single point with band energies, 2 runs (58 atoms, 36 k-points): 8 s (bands at 6 k-points) and 13 s (bands at 29 k-points) on 16 vCPUs (AMD EPYC).", "r²SCAN+SOC single point with band energies (58 atoms, 36 k-points, with a search for the band edges over many further k-points): 20 s on 16 vCPUs (AMD EPYC).", "Together these used 14 vCPU-minutes."]}}